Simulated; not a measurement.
{"formula": "Mg2C3", "space_group": "Pnnm", "property": "point defect", "of": {"defect": "C vacancy", "site": ["C", "4g", 0.207, 0.8827, 0]}, "method": {"name": "r²SCAN supercell at one k-point, searched from several starting structures in PBEsol, corrected for its size, and set against HSE06's band edges", "program": "VASP 6.6.1, with our DFT code for the band edges and the permittivity, and pydefect 0.10.1 for the correction", "known_error": "This sort of defect wasn't checked systematically, but donors' levels deeper than 0.1 eV were 0.4 eV from measured ones on average, and anion vacancies' 0.6 eV; formation energies were 0.5 eV off for Schottky and Frenkel pairs, nearly all in halides, and a like calculation of neutral oxygen vacancies was 0.8 eV off."}, "notes": ["The remaining notes are on the crystal's structure and ground state.", "The gap in r²SCAN is typically 20 to 30% too narrow, by our tests."], "caution": "Some of these results are doubtful; see the notes after them.", "structure": {"cell": {"a": 5.264, "b": 6.401, "c": 3.718}, "sites": [["Mg", "4g", 0.3917, 0.2089, 0], ["C", "2a", 0, 0, 0], ["C", "4g", 0.207, 0.8827, 0]], "relaxed_in": "r²SCAN", "starting_structure": "a calculated one from the Materials Project"}, "values": {"host_band_gap_eV": 2.42, "stable_charges": [2, 1, 0], "transition_levels": [{"charges": "+2/+1", "above_valence_band_eV": 0.88, "below_conduction_band_eV": 1.54}, {"charges": "+1/0", "above_valence_band_eV": 1.16, "below_conduction_band_eV": 1.26}], "formation_energy_with_fermi_level_at_valence_band_top_eV": {"+2": -0.03, "+1": 0.85, "0": 2.01, "-1": 4.48, "-2": 7.32}, "formation_energy_with_fermi_level_in_mid_gap_eV": 2.01, "growth_for_these_energies": {"favours_the_defect": "most", "chemical_potentials_from_elements_at_0_K_eV": {"C": 0.0}, "in_equilibrium_with": ["the phases into which the crystal would decompose, in its place", "elemental C"]}, "unpaired_electrons": {"+2": 0, "+1": 1, "0": 0}, "capture_of_a_carrier": {"charge_before": 1, "captures": "electron", "zero_phonon_line_eV": 1.26, "relaxation_energy_eV": 0.7, "mean_phonon_energy_meV": 53, "huang_rhys_factor": 13.2, "classical_barrier_to_nonradiative_capture_eV": 0.11, "emission_peak_if_radiative_eV": 0.57, "emission_width_at_300_K_eV": 0.51}}, "ground_state": {"method": "r²SCAN", "program": "our DFT code", "energy_above_hull_meV_per_atom": 59, "magnetic_order": "none"}, "notes_on_the_results": {"notes": ["Charges from +2 to −2 were calculated, in a supercell of 80 atoms whose images lie 10.5 Å apart. There, at one mean-value k-point, away from Γ, VASP relaxed ten defect structures with PBEsol, and then, with r²SCAN, the best at each charge that the defect held. A relaxation stops, often at its first step in the second functional, once it is predicted to gain under 4 meV more in the first or 8 meV in the second, and that gain is counted. One that runs out of steps may have up to 50 meV left. The size correction (after Kumagai and Oba) uses a static permittivity of 6.7 to 14.2 by axis. Of two sites it is on the one that is lowest at a charge of 0, by 0.60 eV in PBEsol. Its other charges were started only there, and on another site its levels may differ.", "Aligned by the mean electrostatic potential, HSE06's valence-band top lies 0.37 eV below r²SCAN's, and its conduction-band bottom 0.07 eV above r²SCAN's, whose gap is 1.98 eV with the supercell's settings. Unless it is said below, a deep level stays put while those edges move, so its depth changes by that edge's shift.", "No negative state was found to be stable in the gap (though the crossing (0/−1) lies only 0.05 eV inside the conduction band).", "At a charge of 0, its nearest C (at first 1.32 Å away) moves about 0.55 Å outwards. At a charge of +1, with one unpaired electron and 60% of the atoms' spin on two C and three Mg, its nearest C (at first 1.32 Å away) moves about 0.35 Å outwards. At a charge of +2, its nearest C (at first 1.32 Å away) moves about 0.25 Å inwards.", "At a charge of −2 it or the atoms near it can rearrange, but the best such structure that was found misses being stable by 0.46 eV where it comes nearest: its nearest C (at first 1.32 Å away) moves about 0.25 Å outwards.", "These energies put the crystal 59 meV per atom above its competing phases of other formulas, so it is taken as level with them, which narrows the chemical potentials' range or fixes them.", "At a charge of +1 the defect can capture an electron from the conduction-band bottom, which frees 1.26 eV. The atoms then move, by 2.1 amu^½ Å in mass-weighted distance, and give 0.70 eV to phonons, so the emission peaks at 0.57 eV. Of that relaxation, 0.19 eV is the correction for the cell's size, mostly for the ions' polarisation beyond it. The motion and its forces are only those within the cell. By the forces that set off that motion, the phonons' mean energy is 53 meV, and so the Huang–Rhys factor is 13. That makes the band 0.45 eV wide at half its height in the cold, and 0.51 eV at 300 K. The two states' parabolas cross 0.11 eV up, which is the classical barrier to capture without light. Any error in HSE06's gap passes into these energies. Stiff modes rule the phonons' mean energy, so the Huang–Rhys factor is a lower bound. In our tests in GaN, this method's emission peaks were 0.15 to 0.9 eV too low.", "With the Fermi level less than 0.02 eV above the valence-band top its energy is below zero, so it would form until it had pushed the Fermi level back. No growth is in equilibrium with so unstable a crystal. Its own atoms' chemical potentials are on average 0.06 eV higher than those that are used, and one element's may be many times that, which would shift the formation energies, but not the levels.", "HSE06 often makes so wide a gap too narrow, by a few tenths of an eV or, in the widest, by over 2 eV, so levels may lie further from one edge or both than is given, and one just inside the true gap may be missed. The edges' error also passes into the formation energies of charged states, and of those with a shallow or localised carrier."]}, "run_times": {"this_property": ["Our DFT code, r²SCAN single point (10 atoms, 72 k-points): 3 s on 4 vCPUs (AMD EPYC 9R45).", "Our DFT code, HSE06 single point with band energies (10 atoms, 90 k-points, bands at 3 k-points): 19 s on 16 vCPUs (AMD EPYC).", "Our DFT code, r²SCAN single point with band energies (10 atoms, 192 k-points, bands at 4 k-points): 8 s on 4 vCPUs (Intel Xeon Platinum 8259CL).", "Our DFT code, r²SCAN DFPT Γ-point phonons, permittivity and Born charges with their ground state (10 atoms, 120 k-points, further k-points of its own for the field's response): 36 s on 4 vCPUs (AMD EPYC).", "pydefect, finite-size charge corrections, 13 runs: 2 to 3 s each on 4 vCPUs, summing to 28 s.", "Its runs, timed or not, include those on the perfect crystal, and any on an element, but not those behind its hull of competing phases."]}}